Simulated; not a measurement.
{"formula": "K3Nb3O6(BO3)2", "space_group": "P-62m", "property": "relaxed structure and formation energy", "method": {"name": "r²SCAN", "program": "dft", "known_error": "On oxides and halides in our tests, it missed measured formation enthalpies by 0.07 eV per atom and volumes by 1% on average. Its competing phases and elements may have used any of our builds. Put on one zero, their energies agreed within 0.13 meV per atom in nine of ten, but about one magnetic run in fifty ended in another state."}, "notes": ["A learned potential took the relaxation's first steps, and DFT finished it. No distortion of lower symmetry was looked for, except any that an order of spins or orbitals brings, so the crystal may be unstable against one.", "The hull is built from a list of measured and predicted phases of these elements, in the same method. Most of those were relaxed by a learned potential and then loosely by DFT, which in a few left the potential's cell as it was.", "In our tests the cohesive energies of 22 transition metals missed by 0.4 eV per atom on average, and a compound carries its elements' errors in proportion.", "A label such as O1 counts that element's sites, in the structure's order.", "The formation energy is relative to bcc K, bcc Nb, α-rhombohedral B and O₂ molecules.", "The gap in r²SCAN is typically 20 to 30% too narrow, by our tests."], "structure": {"cell": {"a": 8.826, "c": 3.9}, "sites": [["K", "3f", 0.4048, 0, 0], ["Nb", "3g", 0.7539, 0, 0.5], ["B", "2d", "1/3", "2/3", 0.5], ["O", "3f", 0.736, 0, 0], ["O", "3g", 0.1786, 0, 0.5], ["O", "6k", 0.1891, 0.6861, 0.5]], "relaxed_in": "r²SCAN", "before_relaxation": {"source": "a calculated one from the Materials Project", "space_group": "P-62m", "cell": {"a": 8.943, "c": 3.966}, "sites": [["K", "3f", 0.4041, 0, 0], ["Nb", "3g", 0.753, 0, 0.5], ["B", "2d", "1/3", "2/3", 0.5], ["O", "3f", 0.7356, 0, 0], ["O", "3g", 0.1779, 0, 0.5], ["O", "6k", 0.1896, 0.6855, 0.5]]}}, "values": {"formation_energy_eV_per_atom": -2.746, "energy_above_hull_meV_per_atom": 0, "cohesive_energy_eV_per_atom": 6.16, "band_gap_eV": 2.55, "gap_is_direct": false, "least_direct_gap_eV": 2.57, "density_g_per_cm3": 3.85, "volume_Å3_per_atom": 13.15, "magnetic_order": "none", "dimensions_of_bonding": 3, "is_polar": false, "nearest_neighbours_Å": {"B–O": 1.37, "Nb–O": 1.94, "K–O": 2.79}, "neighbours": {"K": "13 O at 2.79 to 3.14 Å", "Nb": "6 O (2 at 1.94, 2 at 1.96 and 2 at 2.04 Å) [NbO₆ octahedron, angles 87 to 93°]", "B": "3 O at 1.37 Å", "O1": "2 Nb at 1.96 Å (171° apart) and 3 K (1 at 2.92 and 2 at 3.14 Å)", "O2": "2 Nb at 1.94 Å (151° apart) and 2 K at 2.79 Å", "O3": "1 B at 1.37 Å, 1 Nb at 2.04 Å (B–O–Nb 172°) and 4 K (2 at 2.93 and 2 at 3.13 Å)"}, "shortest_distances_of_other_pairs_Å": {"K–B": 3.32, "K–Nb": 3.65, "Nb–Nb": 3.76, "K–K": 3.9}, "lowest_mixture_of_other_formulas": [{"formula": "KNbO3", "space_group": "R3m", "share_of_atoms": 0.646, "formation_energy_eV_per_atom": -2.777, "structure_is_from": "the Materials Project"}, {"formula": "K5B19O31", "space_group": "C2/c", "share_of_atoms": 0.229, "formation_energy_eV_per_atom": -2.596, "structure_is_from": "the Materials Project"}, {"formula": "NbBO4", "space_group": "I4_1/amd", "share_of_atoms": 0.125, "formation_energy_eV_per_atom": -2.798, "structure_is_from": "the Materials Project"}], "energy_above_that_mixture_meV_per_atom": -8}, "measured": ["Measured at an unlisted temperature, in space group Pmc2_1: a = 15.162 Å, b = 3.968 Å and c = 17.506 Å (Zeitschrift für Kristallographie 211, 449, 1996; COD 8103441). The relaxed volume is 0.1% smaller. The relaxed crystal is more symmetric than the measured one: its cell's shape differs by strains of up to 1.7%, and its atoms are displaced by up to 0.18 Å. The measured crystal has four times as many atoms in its primitive cell.", "Measured: volume 13.29 Å³/atom (diffraction)."], "notes_on_the_results": {"notes": ["Through its 6 O, Nb shares corners with 4 Nb (Nb–O–Nb 151 to 171°) and 2 B. Through its 3 O, B shares corners with 3 Nb. That count leaves out K.", "Another structure of this formula, a measured one (COD 8103441) in space group Pmc2_1, lies 2 meV per atom below the crystal, which counts as a tie, and has nearly the same volume.", "The relaxed crystal is itself among the listed phases, one from the Materials Project, and the Materials Project or the COD lists a sample in its space group.", "No moments survive from a start with parallel spins.", "The band gap is indirect, from A to Γ. The least direct gap lies at Γ."]}, "run_times": {"relaxation_and_ground_state": ["The learned potential PET-MAD, first guess at the structure, which DFT may not use (20 atoms): 9 s on 4 vCPUs (Intel Xeon).", "r²SCAN single point, 2 runs (20 atoms): 27 s (250 k-points) and 28 s (54 k-points, spin-polarised) on 4 vCPUs (AMD EPYC).", "r²SCAN relaxation (20 atoms, 54 k-points, 6 steps): 23 s on 4 vCPUs (AMD EPYC).", "r²SCAN single point with band energies (20 atoms, 54 k-points, bands at 54 k-points): 13 s on 16 vCPUs (AMD EPYC).", "r²SCAN single point with band energies (20 atoms, 54 k-points, bands at 12 k-points): 18 s on 4 vCPUs (AMD EPYC).", "Together these used 10 vCPU-minutes."]}}